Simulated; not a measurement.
{"formula": "IrPt7", "space_group": "Fm-3m", "property": "orbital make-up of the electronic states", "method": {"name": "r²SCAN, with Löwdin's projections of the states", "program": "our DFT code", "known_error": "In our tests on 61 crystals, our DFT code and VASP agreed within 0.05 eV on a centre and 1 point on a share nine times in ten, but another choice of orbitals often changes a share by 10 to 60% of itself, and typically moves a centre by 0.1 eV, or by 0.3 for an early metal's d and 0.7 for a metal's p."}, "notes": ["Our DFT code projects the states on free atoms' orbitals, made orthogonal by Löwdin's method, and our own script averages over energy, so counts and shares are approximate.", "A shell's centre is the mean energy of the middle 80% of its filled states, over all its element's atoms, and its marks are the means around their 10% and 90% points. Its count includes its share of the bonds, so a formally empty shell has one too.", "Energies are from the Fermi level, and states are counted down to −12 eV. A shell may have gaps between its marks, so its centre is a mean and needn't be a level. Weight in a distant band can pull a mark far out, and the centre too.", "Densities of states are of both spins, and are converged to about 5%, except beside narrow peaks and in dips. Those at the Fermi level are averaged over about 0.1 eV, so beside a steep edge they take in its tail.", "The rest of the states lies in shells that aren't named, such as most elements' outer s, or in no orbital, as between the atoms. Most metals' empty p shells aren't projected on, so their neighbours' counts and shares take in part of that weight.", "These states are calculated without spin–orbit coupling, which would split Ir 5d and Pt 5d."], "values": {"filled_shells": {"Ir 5d": {"electrons_per_atom": 7.9, "centre_eV": -3.06, "lower_mark_eV": -6.2, "upper_mark_eV": -0.5}, "Pt 5d": {"electrons_per_atom": 8.9, "centre_eV": -3.58, "lower_mark_eV": -6.4, "upper_mark_eV": -0.7}}, "states_at_the_fermi_level_per_eV_per_atom": 1.8, "mean_states_per_eV_per_atom_in_ranges_from_the_fermi_level": {"−1.5 to 0 eV": 1.22, "−0.3 to 0 eV": 1.66, "0 to 0.3 eV": 1.35, "0 to 1.5 eV": 0.64}, "shares_at_the_fermi_level_percent": {"Pt 5d": 83, "Ir 5d": 13, "the rest": 3}, "states_at_the_fermi_level_per_eV_per_atom_of_its_element": {"Ir 5d": 1.93, "Pt 5d": 1.71}}, "structure": {"cell": {"a": 7.854}, "sites": [["Ir", "4a", 0, 0, 0], ["Pt", "4b", 0.5, 0.5, 0.5], ["Pt", "24d", 0, 0.25, 0.25]], "relaxed_in": "r²SCAN", "starting_structure": "a calculated one from the Alexandria database"}, "ground_state": {"method": "r²SCAN", "program": "our DFT code", "energy_above_hull_meV_per_atom": 45, "magnetic_order": "none"}, "notes_on_the_results": {"notes": ["Within 1.5 eV of the Fermi level the density of states, per eV and atom and averaged over about 0.1 eV, is highest (1.80) at the Fermi level. It stays above half of that from −1.23 to +0.42 eV. Within 1.5 eV of the Fermi level it is lowest (0.26) at +1.15 eV."]}, "run_times": {"this_property": ["Our DFT code, r²SCAN single point with density of states (8 atoms, 8×8×8 k-mesh, 15×15×15 k-mesh for the density of states): 25 s on 4 vCPUs (AMD EPYC)."]}}